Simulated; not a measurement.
{"formula": "CuBS2", "space_group": "I-42d", "property": "spin–orbit splittings at the band edges", "method": {"name": "r²SCAN with spin–orbit coupling", "program": "dft", "known_error": "In our tests on 11 semiconductors with no atom heavier than tellurium, r²SCAN's split-off energies were typically 5% under the measured ones (in Carrier and Wei, arXiv:cond-mat/0403409), while its gaps are usually too narrow, and its spin splittings have had only one test against measurement (Sakano et al., arXiv:1205.3005)."}, "notes": ["The bands, and so the gap, were made self-consistent with spin–orbit coupling, with no atom moved.", "The remaining notes are on the crystal's structure and ground state.", "r²SCAN puts Cu's and Ag's filled d levels too high, so such a compound's gap is typically 0.6 to 1.1 eV too narrow, and can close."], "values": {"r²SCAN_gap_without_the_coupling_eV": 1.95, "r²SCAN_gap_with_the_coupling_eV": 1.95, "valence_top_at": "Γ", "conduction_bottom_at": "Γ", "valence_spin_splitting_meV": 0, "valence_spin_splitting_coefficient_α_eV_Å": "under 0.05", "conduction_spin_splitting_meV": 0, "conduction_spin_splitting_coefficient_α_eV_Å": "under 0.05"}, "measured": ["Measured: band gap 3.61 eV (powder, UV-Vis diffuse reflectance).", "Measured: optical gap 3.61 eV (at an unstated temperature, by diffuse reflectance, on a powder)."], "structure": {"cell": {"a": 4.988, "c": 9.041}, "sites": [["Cu", "4a", 0, 0, 0], ["B", "4b", 0, 0, 0.5], ["S", "8d", 0.303, 0.25, 0.125]], "relaxed_in": "r²SCAN", "starting_structure": "a calculated one from the Materials Project"}, "ground_state": {"method": "r²SCAN", "program": "dft", "energy_above_hull_meV_per_atom": 0, "magnetic_order": "none"}, "notes_on_the_results": {"notes": ["Without the coupling, the valence edge at Γ has three levels within 270 meV. With it, the second pair of levels there lies 261 meV lower than the first, and the third 283 meV lower. The closest fit to one threefold level has a split-off energy of 32 meV. That doesn't count as a value, since unrelated levels can fit so small an energy by chance.", "Without the coupling, the conduction edge isn't a threefold level that lies clear of the other bands, so it gets no split-off energy.", "Spins at the valence edge: the band's two branches lie within 1 meV of each other. Near Γ they have no splitting that is linear in k, or one with a coefficient under 0.05 eV Å.", "Spins at the conduction edge: the band's two branches lie within 1 meV of each other. Near Γ they have no splitting that is linear in k, or one with a coefficient under 0.05 eV Å."]}, "run_times": {"this_property": ["r²SCAN+SOC single point with band energies (8 atoms, 75 k-points, with a search for the band edges): 16 s on 16 vCPUs (AMD EPYC)."]}}